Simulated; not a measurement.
{"formula": "BaIn2O4", "space_group": "P2_1/c", "property": "point defect", "of": {"defect": "In on Ba's site", "site": ["Ba", "4e", 0.2461, 0.7436, 0.3092]}, "method": {"name": "r²SCAN supercell at one k-point, searched from several starting structures in PBEsol, relaxed in VASP, given its energies by single points in our DFT code, corrected for its size, and set against HSE06's band edges, with VASP's changes of energy in a larger supercell of 224 atoms", "program": "VASP 6.6.1 for the supercells' structures, with our DFT code for their energies, our DFT code for the band edges and the permittivity, and pydefect 0.10.1 for the correction", "known_error": "This sort of defect wasn't checked systematically, but donors' levels deeper than 0.1 eV were 0.4 eV from measured ones on average, and anion vacancies' 0.6 eV; formation energies were 0.5 eV off for Schottky and Frenkel pairs, nearly all in halides, and a like calculation of neutral oxygen vacancies was 0.8 eV off; those tests had no larger supercell. All those tests but the oxygen vacancies' had VASP's energies for the supercells, and not our DFT code's. The cells weren't relaxed again in our DFT code, which would usually change the energies only slightly."}, "notes": ["Only the nearest neighbours are listed, so longer bonds may be left out. An element's sites are numbered in the order in which the structure lists them. HSE06 often makes so wide a gap too narrow, by a few tenths of an eV or, in the widest, by over 2 eV, so levels may lie further from one edge or both than is given, and one just inside the true gap may be missed. The edges' error also passes into the formation energies of charged states, and of those with a shallow or localised carrier.", "The remaining notes are on the crystal's structure and ground state.", "The gap of an oxide of Zn, Cd, In or tetravalent Sn in r²SCAN is often half the real one."], "caution": "Some of these results are doubtful; see the notes after them.", "structure": {"cell": {"a": 10.424, "b": 5.847, "c": 14.478, "beta": 110.06}, "sites": [["Ba", "4e", 0.0799, 0.2438, 0.4384], ["Ba", "4e", 0.2461, 0.7436, 0.3092], ["In", "4e", 0.0821, 0.2433, 0.1864], ["In", "4e", 0.2729, 0.7496, 0.5701], ["In", "4e", 0.3784, 0.2457, 0.6929], ["In", "4e", 0.4445, 0.2462, 0.4462], ["O", "4e", 0.0089, 0.0175, 0.2677], ["O", "4e", 0.0914, 0.6948, 0.4463], ["O", "4e", 0.1881, 0.0419, 0.6149], ["O", "4e", 0.2155, 0.5069, 0.6543], ["O", "4e", 0.2833, 0.2025, 0.8168], ["O", "4e", 0.367, 0.5755, 0.9803], ["O", "4e", 0.419, 0.0523, 0.065], ["O", "4e", 0.4614, 0.5958, 0.1917]], "relaxed_in": "r²SCAN", "starting_structure": "a calculated one from the Materials Project"}, "values": {"host_band_gap_eV": 2.71, "stable_charges": [1, 0], "further_charges_may_be_stable": true, "transition_levels": [{"charges": "+1/0", "above_valence_band_eV": 2.7, "below_conduction_band_eV": 0.01, "kind": "shallow donor"}], "formation_energy_with_fermi_level_at_valence_band_top_eV": {"+1": -1.79, "0": 0.91}, "formation_energy_with_fermi_level_in_mid_gap_eV": -0.44, "growth_for_these_energies": {"favours_the_defect": "most", "chemical_potentials_from_elements_at_0_K_eV": {"In": 0.0, "Ba": -2.72}, "in_equilibrium_with": ["elemental In", "solid In₂O₃ from the Materials Project", "solid Ba₂In₂O₅ from the Materials Project"]}, "opposite_growth": {"chemical_potentials_from_elements_at_0_K_eV": {"In": -2.98, "Ba": -4.7}, "in_equilibrium_with": ["O₂ gas at 1000 K and 1 bar", "solid In₂O₃ from the Materials Project", "solid Ba₂In₂O₅ from the Materials Project"], "adds_to_formation_energy_eV": 0.99}}, "ground_state": {"method": "r²SCAN", "program": "our DFT code", "energy_above_hull_meV_per_atom": 20, "magnetic_order": "none"}, "notes_on_the_results": {"notes": ["Charges from +1 to −1 were calculated, in a supercell of 112 atoms whose images lie 11.7 Å apart. There, at one mean-value k-point, away from Γ, VASP relaxed 32 defect structures with PBEsol, and then, with r²SCAN, the best at each charge that the defect held. A relaxation stops, often at its first step in the second functional, once it is predicted to gain under 4 meV more in the first or 8 meV in the second, and that gain is counted. One that runs out of steps may have up to 50 meV left. The size correction (after Kumagai and Oba) uses a static permittivity of 16 to 33 by axis. Each of two sites of Ba had its own search through the charges. The numbers here are for the site Ba2, on which the defect costs least in r²SCAN, to within 0.05 eV, at a charge of +1.", "Aligned by the mean electrostatic potential, HSE06's valence-band top lies 0.72 eV below r²SCAN's, and its conduction-band bottom 0.16 eV above r²SCAN's, whose gap is 1.83 eV with the supercell's settings. Unless it is said below, a deep level stays put while those edges move, so its depth changes by that edge's shift.", "The formation energies and levels are from single points in our DFT code with r²SCAN, at the same k-point, on the structures that VASP relaxed: the perfect cell's and the defect's at a charge of +1. The elements' energies are our DFT code's too, as the chemical potentials are. The structures, the spins, the orbitals that decide which states count, the band masses and the changes in the larger supercell are VASP's. So are r²SCAN's own gap and band edges above. Any other structure's energy is VASP's, plus the two codes' difference at the nearest of those charges.", "With r²SCAN, VASP also relaxed the states that are stable or nearly so in a larger supercell, of 224 atoms whose images lie 14.7 Å apart, and corrected them likewise. That changed their energies by −0.05 eV at +1. The results include those changes, while the structures and any other state's energy are the first cell's. Counting from the valence-band top, the first cell alone gave (+1/0) shallow, under 0.01 eV from the conduction-band bottom by a hydrogen-like model.", "The level (+1/0) is shallow: no deeper state of its electron was found by a search that began in PBEsol, and a hydrogen-like model with a calculated band mass of 0.29 free-electron masses binds it by under 0.01 eV.", "At a charge of +1, it has 6 O at 2.22 to 2.32 Å, where Ba had 7 O at 2.59 to 3.15 Å (of which 1 O is now 3.46 Å away), and lies 0.5 Å off the site.", "At a charge of −1 the extra electrons spread widely from each of the search's usual starting structures that settled in PBEsol, whose conduction band lies too low. So four distorted starting structures were relaxed again at a k-point where that band lies 0.71 eV higher. None gave a settled structure with those electrons localised in the gap. A DX centre isn't ruled out.", "The levels on the other site are only for information, and are from r²SCAN's energies in the first supercell, counted from HSE06's valence-band top. On Ba1 it costs 0.66 eV more in mid-gap, and has (+1/0) shallow, under 0.01 eV from the conduction-band bottom by a hydrogen-like model.", "O₂ is taken as no richer than at 1000 K and 1 bar, and all else is at 0 K. With the Fermi level less than 1.79 eV above the valence-band top its energy is below zero, so it would form until it had pushed the Fermi level back.", "The remaining notes are on the crystal's structure and ground state.", "The crystal lies 20 meV per atom above another structure of this formula, one from OQMD in space group P2_1/m."]}, "run_times": {"this_property": ["Our DFT code, r²SCAN single point (56 atoms, 12 k-points): 59 s on 4 vCPUs (Intel Xeon Platinum 8124M).", "Our DFT code, HSE06 single point with band energies (56 atoms, 12 k-points, bands at 7 k-points): 13 min on 32 vCPUs (Intel Xeon).", "Our DFT code, r²SCAN single point with band energies (56 atoms, 30 k-points, bands at 4 k-points): 38 s on 4 vCPUs (Intel Xeon 6975P-C).", "Our DFT code, r²SCAN DFPT Γ-point phonons, permittivity and Born charges with their ground state (56 atoms, 18 k-points, further k-points of its own for the field's response): 10 min on 16 vCPUs (AMD EPYC).", "pydefect, finite-size charge corrections, 34 runs: 2 to 4 s each on 4 vCPUs, summing to 82 s.", "Our DFT code, r²SCAN single point, 2 runs (112 atoms, 1 k-point): 1.8 min (charged cell) and 2.5 min on 4 vCPUs (Intel Xeon).", "Its runs, timed or not, include those on the perfect crystal, and any on an element, but not those behind its hull of competing phases."]}}